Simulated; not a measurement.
{"formula": "W", "space_group": "Im-3m", "property": "relaxed structure and ground state", "method": {"name": "rev-vdW-DF2", "program": "VASP 6.6.1", "in_general": "The crystal is relaxed with density functional theory in VASP, a plane-wave PAW code, using rev-vdW-DF2, a nonlocal van der Waals functional, with spin. DFT starts from a learned potential's guess (PET-MAD or PET-OMat) where that lies near the starting structure, and from the starting structure too where the guess goes far. A few collinear magnetic orders are tried wherever a moment survives, and the relaxation keeps the starting symmetry unless such an order lowers it. All this is at 0 K, for perfectly ordered crystals, without zero-point energy, spin–orbit coupling or a Hubbard U. VASP gives the energies, forces and stresses, and our own optimiser moves the atoms and the cell, with the stress corrected for the finite cutoff."}, "values": {"volume_Å3_per_atom": 15.89, "density_g_per_cm3": 19.21, "formation_energy_eV_per_atom": 0.0, "band_gap_eV": 0.0, "magnetic_order": "none"}, "structure": {"cell": {"a": 3.168}, "sites": [["W", "2a", 0, 0, 0]], "relaxed_in": "rev-vdW-DF2", "starting_structure": "a measured one from the Crystallography Open Database", "before_relaxation": {"space_group": "Im-3m", "cell": {"a": 3.165}, "sites": [["W", "2a", 0, 0, 0]]}}, "measured": ["Measured at 298 K: a = 3.165 Å (Dubrovinsky and Saxena, Physics and Chemistry of Minerals, 1997; COD 9006486). The relaxed volume is 0.3% larger."], "notes_on_the_results": {"notes": ["Relaxed W: space group Im-3m, 1 atom in the primitive cell, 15.89 Å³ per atom, 19.21 g/cm³", "Neighbours: W has 14 W (8 at 2.74 and 6 at 3.17 Å).", "Formation energy: 0.000 eV per atom, from bcc W (space group Im-3m).", "Magnetism: no moments. No lower state came from starting with parallel spins.", "Band gap (rev-vdW-DF2): none, so it is a metal. The density of states at the Fermi level, averaged over about 0.1 eV, is 0.43 per eV per atom."]}, "run_times": {"this_calculation": ["VASP, rev-vdW-DF2 single point, 3 runs (1 atom, light settings): from 9 s (7×7×7 k-mesh, spin-polarised) to 18 s (14×14×14 k-mesh, spin-polarised) on 16 vCPUs, summing to 38 s.", "The learned potential PET-OMat, finite-difference Hessian to precondition DFT's relaxation, 2 runs (1 atom): 10 to 12 s each on 4 vCPUs (AMD EPYC).", "VASP, rev-vdW-DF2 relaxation, 2 runs (1 atom, 3 steps): 25 s (19×19×19 k-mesh) and 26 s (15×15×15 k-mesh) on 16 vCPUs (AMD EPYC).", "VASP, rev-vdW-DF2 single point with band energies (1 atom, 14×14×14 k-mesh, bands at 232 k-points): 19 s on 16 vCPUs (AMD EPYC).", "Together these used 30 vCPU-minutes."]}}